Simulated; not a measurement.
{"formula": "In2AsP", "space_group": "R3m", "property": "piezoelectric response", "method": {"name": "r²SCAN+rVV10, from the Berry phases and stresses of strained cells, the Born charges and the vibrations at Γ, at 0 K, with the response to a field in r²SCAN", "program": "our DFT code", "known_error": "In our tests of r²SCAN on three crystals like wurtzite, d₃₃ was 2 to 20% from the measured one, and a soft crystal's coefficients, or those whose electrons' and atoms' parts largely cancel, can be much further off."}, "notes": ["The coefficients are the independent ones of one domain, in Voigt's notation, with x along a and y in the plane of a and b. e is for a held strain, and d for a free crystal."], "caution": "Some of these results are doubtful; see the notes after them.", "structure": {"cell": {"a": 4.23, "c": 20.728}, "sites": [["In", "3a", 0, 0, 0], ["In", "3a", 0, 0, 0.4955], ["As", "3a", 0, 0, 0.6224], ["P", "3a", 0, 0, 0.1231]], "relaxed_in": "r²SCAN+rVV10", "starting_structure": "a calculated one from the Alexandria database"}, "values": {"largest_longitudinal_e_C_per_m2": 0.03, "largest_longitudinal_d_pC_per_N": 0.3, "largest_shear_d_pC_per_N": 0.6, "size_of_hydrostatic_d_pC_per_N": 0.1, "largest_longitudinal_g_mV_m_per_N": 2.8, "largest_thickness_coupling_k2_percent": 0.0, "largest_shear_thickness_coupling_k2_percent": 0.0, "largest_clamped_film_e31f_C_per_m2": 0.02, "largest_harvesting_figure_GPa": 0.0, "e_C_per_m2": {"e15": 0.02, "e22": 0.02, "e31": 0.02, "e33": -0.01}, "d_pC_per_N": {"d15": 0.4, "d22": 0.2, "d31": 0.2, "d33": -0.2}, "elastic_constants_GPa": {"C11": 114, "C12": 44.5, "C13": 37.4, "C33": 122, "C44": 27.0, "C14": -10.3}}, "ground_state": {"method": "r²SCAN+rVV10", "program": "our DFT code", "energy_above_hull_meV_per_atom": 6, "magnetic_order": "none"}, "repeats": [{"of": "piezoelectricity", "report": ["Piezoelectricity: no result. In r²SCAN+rVV10 the least direct gap is only 0.52 eV, and under 1 eV VASP's response needs more k-points than we give it time for."]}], "notes_on_the_results": {"notes": ["The longitudinal e is largest in size along (x, y, z) = (0.00, 0.92, 0.39), at +0.03 C/m². Of that, +0.92 comes from the electrons with the atoms held, and −0.89 from the atoms' shifts.", "A plate's most nearly longitudinal thickness vibration has a coupling k² of under 0.1%, however the plate is cut. A shear thickness vibration's k² is under 0.1% in any cut.", "In a film that its substrate holds in the plane, the transverse coefficient e₃₁,f, which is the charge on its faces for a stretch in the plane, is up to 0.02 C/m² in size, with the film's normal along (x, y, z) = (0.03, 0.00, 1.00). The harvesting figure e₃₁,f²/ε is under 0.1 GPa.", "In size, the largest longitudinal d is 0.3 pC/N, along (x, y, z) = (0.00, 0.92, 0.39). The largest voltage coefficient g of a plate with electrodes on its faces, which is d over the free crystal's permittivity, both along its normal, is 2.8 mV m/N, along (x, y, z) = (0.00, 0.92, 0.39). The largest shear coefficient of any cut is 0.6 pC/N in size, with the field along a, and the shear in a plane that contains the field. The hydrostatic coefficient, which is the polarisation that an equal pressure on all sides gives, is 0.1 pC/N in size. For a field along the polar axis, in whichever sense gives the larger result, the least of the three principal strain coefficients is −0.2 pC/N. That is no further from zero than its error of 0.8 pC/N, so its sign isn't settled.", "No total e here reaches 0.1 C/m², and two programs' values can differ by 0.02 C/m², so e and the figures that follow from it are rough.", "The remaining notes are on the crystal's structure and ground state.", "At its size, the gap in r²SCAN+rVV10 is typically 20 to 40% too narrow, by our tests, and can be under half the real one."]}, "run_times": {"this_property": ["Our DFT code, r²SCAN+rVV10 finite-difference Γ-point phonons with their ground state (4 atoms, 392 k-points): 22 s on 16 vCPUs (AMD EPYC).", "Our DFT code, r²SCAN DFPT permittivity and Born charges with their ground state (4 atoms, 392 k-points, 392-point k-mesh for the density and further k-points of its own for the field's response): 36 s on 16 vCPUs (AMD EPYC).", "Our DFT code, r²SCAN+rVV10 single point with Berry-phase polarisation (4 atoms, 11×11×11 k-mesh): 43 s on 4 vCPUs (AMD EPYC).", "Our DFT code, r²SCAN+rVV10 single point with Berry-phase polarisation, 4 runs (4 atoms, 11×11×11 k-mesh): 23 to 28 s each on 16 vCPUs (AMD EPYC), summing to 1.7 min.", "Together these used 45 vCPU-minutes."]}}